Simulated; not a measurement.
{"formula": "KCuVCl5", "space_group": "C2/c", "property": "band gap", "method": {"name": "HSE06, without phonons or spin–orbit coupling", "program": "dft", "known_error": "In our tests on 44 magnetic insulators of 3d metals, HSE06 missed the measured gap, mostly an edge of absorption, by 0.7 eV on average, and was usually too wide."}, "notes": ["HSE06 can hold up moments and open a false gap in a compound that is really a metal, as many with one d electron or a mixed valence are.", "Coordinates of k are in the reciprocal axes of the conventional cell.", "The remaining notes are on the crystal's structure and ground state.", "r²SCAN binds monovalent Cu in halides too weakly against divalent Cu and the metal, by 0.3 to 0.5 eV for each Cu atom in our tests against measurement. So it makes the real CuCl, CuBr and CuI unstable, and halides with less Cu too stable.", "r²SCAN+U can choose the wrong magnetic order, or give one to a crystal that really has none."], "caution": "Some of these results are doubtful; see the notes after them.", "structure": {"cell": {"a": 8.152, "b": 11.164, "c": 9.15, "beta": 111.08}, "sites": [["K", "4e", 0, 0.3473, 0.25], ["Cu", "4e", 0, 0.6853, 0.25], ["V", "4a", 0, 0, 0], ["Cl", "4e", 0, 0.0734, 0.25], ["Cl", "8f", 0.1028, 0.1952, 0.5985], ["Cl", "8f", 0.2004, 0.4317, 0.94]], "relaxed_in": "r²SCAN+U (U = 1 eV on V)", "starting_structure": "a calculated one from the Alexandria database"}, "values": {"band_gap_eV": 1.69, "gap_type": "direct", "valence_top_at": "Γ", "conduction_bottom_at": "Γ", "least_direct_gap_eV": 1.69, "sizes_of_the_largest_moments_within_atomic_spheres_μB": {"V": 1.78}}, "ground_state": {"method": "r²SCAN+U", "program": "dft", "energy_above_hull_meV_per_atom": 16, "band_gap_eV": 0.27, "magnetic_order": "ferromagnetic"}, "notes_on_the_results": {"notes": ["Those differ slightly, which adds to the error of any difference between the runs, and can by itself fail a check.", "Both edges belong to the majority spin.", "The conduction bands are as low at the zone-boundary point k = (0, 1, 0), to within 0.01 eV.", "HSE06 was started in more than one way, since it can stay in whichever state of an open shell it begins with.", "The run that is given began from a filling of the orbitals that a search in PBEsol+U had found, with a U on the d or f orbitals in its semilocal first stage alone.", "It ends 1.2 meV per atom below the state that HSE06 reaches from r²SCAN+U's moments alone, on the same structure, though in another build of the DFT code.", "Another state of the electrons lies only 1.2 meV per atom above this one in HSE06, and has a gap of about 1.5 eV, so the result hangs on a very small difference in energy."]}, "run_times": {"this_property": ["HSE06 single point with band energies (16 atoms, 3×3×3 k-mesh, bands at 8 k-points, spin-polarised): 2.3 min on 16 vCPUs (Intel Xeon).", "PBEsol+U single point (16 atoms, 9 k-points, spin-polarised): 18 s on 4 vCPUs (Intel Xeon).", "PBEsol+U single point (16 atoms, 9 k-points, spin-polarised): 8 s on 16 vCPUs (Intel Xeon).", "PBEsol+U search for the lowest filling of the orbitals (16 atoms, 9 k-points, spin-polarised, light settings): 2.5 min on 4 vCPUs (Intel Xeon).", "HSE06 single point with band energies, 2 runs (16 atoms, 3×3×3 k-mesh, spin-polarised): 20 min (bands at 8 k-points) and 22 min (bands at 5 k-points) on 16 vCPUs (Intel Xeon).", "Together these used 12 vCPU-hours."]}}